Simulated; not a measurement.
{"material": "amorphous SiO₂/largely crystalline HfO₂ with an oxide layer of Ra", "family": "dipole layers between amorphous silica and largely crystalline hafnia", "design": {"dopant": "Ra", "codopant": null, "share": 50}, "added_cations_1e14_per_cm2": {"Ra": 7.26}, "method": "Learned potentials made this structure. NEP89 quenched the two films, and PET-MAD relaxed them, and then, with every mass set to 25 u, melted the middle of the stack at 5000 K, held it at 3200 K for 4.5 ps, cooled it to 1400 K in 9 ps and then to 100 K, and relaxed it. r²SCAN at 500 eV (PAW, Γ point, dipole correction) then relaxed it for up to 12 steps, towards 0.12 eV/Å. Atoms tagged 0 stayed where the potentials put them, and those tagged 2 moved as one body. The undoped stacks' and crystalline oxides' values were calculated beforehand in the DFT code, with the same PAW files. A threshold shift is the vacuum step of a blank, which is the same stack with a layer of HfO₂, less this stack's.", "check_against_measurements": "This method missed its check: for six elements, differences between mean shifts were 0.32 V off, where 0.25 was allowed and predicting no change gives 0.44. That supports a large change's direction, and not its size. The other quantities are unchecked. No measured shift was compared for Ra.", "limits": "There is no silicon channel, gate metal or fixed charge, and the layer was put at the interface by hand. The potentials have no explicit long-range electrostatics. PET-MAD's energies favour large dipoles more than r²SCAN's do, so it probably exaggerates differences between layers. The slab's free faces can set its gap. The melt's height is fixed by an assumed volume for each oxide, which the added thickness mostly repeats.", "note": "This is one small glass. Its step scatters from glass to glass by 0.6 to 1.2 V, depending on the layer, so only the mean of many is a prediction. A state's shares are as the DFT code divides it among the atoms, and another division would give other shares.", "zero_of_the_shifts": "The blank only adds HfO₂ to HfO₂, which should shift nothing, yet its vacuum step lies 0.26 ± 0.05 V from that of the stack with no layer, for an unknown cause. So the zero of these shifts is unsure by about that much, and those from the blank were mostly more negative than the measured ones.", "threshold_shift_of_all_cells_V": {"mean": -1.057, "standard_error": 0.083, "cells": 127, "mean_from_the_stack_with_no_layer": -0.793}, "r2SCAN": {"vacuum_step_hafnia_less_silica_eV": -0.52, "slab_gap_eV": 3.783, "highest_filled_state_shares": {"O": 0.95, "Si": 0.0, "Hf": 0.04, "Ra": 0.01}, "lowest_empty_state_shares": {"O": 0.63, "Si": 0.02, "Hf": 0.12, "Ra": 0.23}, "threshold_shift_V": -1.0, "largest_force_left_eV_per_angstrom": 0.089, "dopants": {"Ra": {"effective_coordination_number": 5.52, "oxygen_bond_angstrom": 2.78, "share_of_its_oxygens_on_Si": 0.22, "share_of_its_oxygens_on_Hf": 0.85}}, "Si_O_Si_bridges": 45, "oxygens_on_one_Si": 6, "O_O_bonds": 0}, "structure_from_the_learned_potentials": {"cell_angstrom": [10.5, 10.5, 30.0], "elements": "O Si O Si O O O Si O O Si Si O O Si Si O Si O Si O O O O O O Si O O Si Si O Si O O O O O O O O O Si O Si Si Si Si O O O O O O O O Si Si O O O O Si Si O O Si O O O O Si O O Hf O Hf O O O O O O O Hf Hf O Hf O O O O O O O O O O O Hf O Hf O O O Hf Hf O Hf O Hf O O O O Hf O O O O O Hf Hf Hf O Hf O Hf O O O O O Hf Hf O Hf Hf Hf O Hf O Hf O O O O Ra Ra O Ra O O O Ra O Ra Ra Ra Ra", "tags": "1001101011100111000101100011100111001000000110010111100010001011001111101211211111111112221221112222222121112221222121212221111122212112222111221111111111111111", "positions_angstrom": [[6.108, 1.457, 12.01], [8.084, 5.656, 6.471], [2.458, 1.23, 7.668], [0.503, 2.975, 13.422], [4.054, 6.066, 9.778], [4.621, 7.228, 5.376], [2.388, 2.947, 9.778], [8.967, 0.831, 7.056], [3.982, 7.27, 12.137], [5.512, 8.178, 10.233], [2.209, 1.838, 10.936], [7.81, 8.662, 6.673], [7.625, 8.585, 8.306], [8.258, 6.95, 10.436], [3.146, 6.234, 11.114], [6.537, 9.117, 9.401], [8.011, 5.58, 8.1], [2.859, 3.557, 5.638], [8.404, 7.239, 6.144], [8.145, 7.082, 12.07], [5.014, 1.647, 7.114], [8.721, 0.204, 12.865], [9.594, 3.305, 12.646], [6.356, 9.006, 6.041], [0.539, 3.223, 7.836], [4.599, 8.04, 7.84], [6.878, 2.262, 10.847], [9.317, 4.639, 10.325], [6.614, 7.505, 12.528], [5.016, 5.669, 5.79], [3.93, 6.607, 8.266], [0.191, 1.954, 14.68], [1.245, 7.375, 9.088], [2.888, 4.927, 11.918], [9.648, 1.973, 6.107], [4.716, 5.544, 7.368], [1.307, 0.698, 10.239], [10.43, 6.488, 8.824], [6.643, 5.344, 5.706], [5.637, 10.237, 8.629], [2.336, 6.854, 8.024], [2.965, 3.714, 7.25], [6.07, 1.26, 8.261], [8.323, 1.569, 10.612], [5.304, 8.168, 11.836], [10.417, 3.417, 6.317], [4.815, 8.59, 6.31], [8.521, 0.093, 11.315], [9.85, 0.458, 8.35], [7.285, 9.75, 10.696], [1.143, 4.196, 14.231], [3.587, 1.089, 11.339], [1.815, 7.127, 10.619], [3.967, 4.629, 5.043], [7.546, 1.38, 7.614], [0.984, 8.976, 8.915], [4.739, 0.716, 12.415], [3.644, 0.997, 6.525], [3.87, 9.921, 6.095], [9.304, 4.615, 6.086], [7.153, 3.711, 11.48], [1.226, 3.705, 5.335], [8.991, 5.934, 9.366], [8.661, 4.265, 11.758], [8.76, 9.914, 6.268], [3.258, 1.998, 5.279], [0.251, 10.28, 9.45], [4.955, 9.612, 12.507], [5.985, 2.275, 9.516], [8.311, 5.55, 12.683], [9.798, 9.814, 10.668], [2.073, 2.758, 8.202], [10.09, 9.24, 15.207], [3.273, 8.998, 23.135], [5.895, 5.317, 17.421], [6.938, 1.666, 19.279], [1.521, 7.883, 23.42], [2.388, 0.323, 17.281], [6.579, 6.436, 15.981], [3.871, 1.861, 18.888], [1.516, 0.018, 20.032], [1.646, 7.775, 21.301], [5.47, 3.861, 18.963], [0.548, 6.759, 18.87], [1.069, 3.258, 16.239], [3.662, 3.694, 20.075], [3.996, 5.681, 17.038], [10.272, 10.47, 24.523], [8.52, 4.068, 24.949], [5.019, 4.067, 24.957], [5.292, 0.574, 16.568], [8.523, 1.262, 24.898], [1.523, 9.322, 24.947], [2.17, 3.682, 18.047], [2.554, 5.384, 19.803], [4.872, 5.289, 20.963], [10.27, 8.998, 23.134], [8.52, 9.32, 24.949], [5.021, 6.511, 24.9], [3.272, 5.218, 24.525], [10.268, 1.221, 22.939], [3.273, 10.467, 24.526], [1.518, 6.512, 24.892], [1.931, 2.734, 20.646], [1.517, 1.263, 24.896], [1.747, 1.638, 18.819], [1.302, 8.532, 19.438], [7.678, 5.006, 20.26], [6.771, 10.468, 24.526], [3.274, 3.748, 23.134], [8.519, 2.632, 23.423], [8.278, 7.858, 21.19], [6.767, 3.749, 23.136], [3.273, 1.221, 22.943], [5.022, 9.319, 24.953], [3.546, 0.879, 15.609], [6.766, 6.472, 22.944], [0.507, 5.11, 16.652], [6.769, 9.0, 23.133], [0.18, 2.04, 17.62], [10.271, 6.47, 22.939], [8.52, 7.883, 23.423], [6.77, 5.217, 24.527], [3.484, 6.787, 20.867], [4.974, 2.616, 21.314], [5.664, 2.119, 17.863], [8.535, 2.615, 21.311], [1.105, 9.383, 16.415], [1.524, 4.07, 24.949], [3.272, 6.471, 22.942], [5.024, 1.262, 24.902], [0.032, 9.386, 18.107], [8.522, 6.509, 24.893], [1.994, 5.84, 17.786], [6.732, 6.719, 20.708], [10.272, 3.746, 23.134], [5.021, 7.881, 23.424], [1.523, 2.632, 23.422], [10.272, 5.218, 24.522], [3.208, 8.01, 19.162], [6.799, 3.277, 20.658], [5.108, 7.943, 21.297], [5.02, 2.631, 23.426], [6.77, 1.223, 22.942], [9.271, 7.867, 12.838], [4.414, 1.347, 13.841], [1.969, 7.642, 16.677], [4.217, 4.401, 13.942], [4.711, 8.29, 16.734], [2.591, 9.794, 14.916], [4.245, 10.49, 20.822], [6.395, 3.455, 16.593], [2.944, 2.727, 15.694], [6.179, 6.835, 18.759], [9.128, 6.666, 15.362], [1.501, 2.275, 12.321], [0.97, 9.227, 12.811], [8.359, 0.787, 15.208], [10.306, 4.91, 20.578], [9.082, 0.079, 20.602]]}, "structure_after_r2SCAN": {"cell_angstrom": [10.5, 10.5, 30.0], "elements": "O Si O Si O O O Si O O Si Si O O Si Si O Si O Si O O O O O O Si O O Si Si O Si O O O O O O O O O Si O Si Si Si Si O O O O O O O O Si Si O O O O Si Si O O Si O O O O Si O O Hf O Hf O O O O O O O Hf Hf O Hf O O O O O O O O O O O Hf O Hf O O O Hf Hf O Hf O Hf O O O O Hf O O O O O Hf Hf Hf O Hf O Hf O O O O O Hf Hf O Hf Hf Hf O Hf O Hf O O O O Ra Ra O Ra O O O Ra O Ra Ra Ra Ra", "tags": "1001101011100111000101100011100111001000000110010111100010001011001111101211211111111112221221112222222121112221222121212221111122212112222111221111111111111111", "positions_angstrom": [[6.058, 1.472, 12.029], [8.084, 5.656, 6.471], [2.458, 1.23, 7.668], [0.423, 2.946, 13.442], [4.038, 6.04, 9.767], [4.621, 7.228, 5.376], [2.351, 2.938, 9.781], [8.967, 0.831, 7.056], [4.019, 7.22, 12.124], [5.524, 8.144, 10.199], [2.164, 1.838, 10.957], [7.81, 8.662, 6.673], [7.625, 8.585, 8.306], [8.275, 6.971, 10.428], [3.142, 6.217, 11.121], [6.538, 9.118, 9.408], [8.011, 5.58, 8.1], [2.859, 3.557, 5.638], [8.404, 7.239, 6.144], [8.166, 7.101, 12.07], [5.014, 1.647, 7.114], [8.699, 0.185, 12.896], [9.551, 3.317, 12.638], [6.356, 9.006, 6.041], [0.539, 3.223, 7.836], [4.599, 8.04, 7.84], [6.844, 2.262, 10.871], [9.296, 4.633, 10.308], [6.644, 7.556, 12.496], [5.016, 5.669, 5.79], [3.93, 6.607, 8.266], [0.054, 1.918, 14.667], [1.25, 7.376, 9.105], [2.832, 4.914, 11.921], [9.648, 1.973, 6.107], [4.716, 5.544, 7.368], [1.308, 0.678, 10.234], [10.43, 6.488, 8.824], [6.643, 5.344, 5.706], [5.637, 10.237, 8.629], [2.336, 6.854, 8.024], [2.965, 3.714, 7.25], [6.07, 1.26, 8.261], [8.287, 1.563, 10.638], [5.306, 8.152, 11.807], [10.417, 3.417, 6.317], [4.815, 8.59, 6.31], [8.495, 0.092, 11.347], [9.85, 0.458, 8.35], [7.265, 9.757, 10.701], [1.116, 4.13, 14.266], [3.556, 1.146, 11.387], [1.828, 7.135, 10.621], [3.967, 4.629, 5.043], [7.546, 1.38, 7.614], [0.984, 8.976, 8.915], [4.704, 0.71, 12.448], [3.644, 0.997, 6.525], [3.87, 9.921, 6.095], [9.304, 4.615, 6.086], [7.126, 3.726, 11.457], [1.226, 3.705, 5.335], [8.991, 5.941, 9.374], [8.628, 4.276, 11.747], [8.76, 9.914, 6.268], [3.258, 1.998, 5.279], [0.234, 10.266, 9.468], [4.916, 9.607, 12.417], [5.976, 2.269, 9.513], [8.315, 5.567, 12.666], [9.772, 9.821, 10.678], [2.073, 2.758, 8.202], [10.079, 9.144, 15.401], [3.257, 8.795, 23.389], [5.807, 5.155, 17.579], [6.915, 1.456, 19.473], [1.505, 7.681, 23.675], [2.428, 0.182, 17.453], [6.609, 6.28, 16.23], [3.82, 1.745, 19.076], [1.479, -0.113, 20.205], [1.61, 7.558, 21.539], [5.468, 3.701, 19.193], [0.572, 6.569, 19.092], [0.957, 3.092, 16.309], [3.685, 3.513, 20.344], [3.91, 5.517, 17.149], [10.256, 10.268, 24.778], [8.504, 3.865, 25.204], [5.003, 3.865, 25.211], [5.271, 0.436, 16.733], [8.507, 1.059, 25.153], [1.507, 9.119, 25.201], [1.975, 3.489, 18.134], [2.654, 5.226, 19.905], [4.847, 5.112, 21.262], [10.255, 8.795, 23.388], [8.504, 9.117, 25.204], [5.005, 6.308, 25.154], [3.257, 5.015, 24.78], [10.252, 1.018, 23.193], [3.257, 10.264, 24.78], [1.502, 6.309, 25.146], [1.915, 2.612, 20.798], [1.501, 1.061, 25.15], [1.706, 1.485, 18.93], [1.293, 8.359, 19.668], [7.668, 4.785, 20.554], [6.755, 10.266, 24.78], [3.258, 3.545, 23.389], [8.504, 2.43, 23.678], [8.253, 7.638, 21.446], [6.751, 3.546, 23.39], [3.257, 1.018, 23.198], [5.006, 9.116, 25.207], [3.536, 0.721, 15.716], [6.75, 6.269, 23.198], [0.44, 4.976, 16.701], [6.753, 8.797, 23.388], [0.145, 1.727, 17.586], [10.255, 6.267, 23.193], [8.504, 7.681, 23.677], [6.754, 5.014, 24.782], [3.472, 6.622, 21.09], [4.986, 2.425, 21.564], [5.619, 1.954, 18.076], [8.535, 2.396, 21.569], [1.068, 9.27, 16.647], [1.508, 3.867, 25.203], [3.256, 6.268, 23.196], [5.009, 1.059, 25.156], [0.017, 9.221, 18.34], [8.506, 6.306, 25.148], [1.901, 5.634, 17.923], [6.704, 6.489, 20.949], [10.256, 3.543, 23.388], [5.005, 7.678, 23.679], [1.507, 2.429, 23.676], [10.256, 5.015, 24.777], [3.234, 7.983, 19.491], [6.822, 3.034, 20.873], [5.092, 7.757, 21.559], [5.004, 2.428, 23.68], [6.754, 1.02, 23.196], [9.29, 7.865, 12.846], [4.365, 1.226, 13.919], [1.942, 7.542, 16.983], [3.926, 4.344, 14.132], [4.65, 8.188, 17.156], [2.507, 9.687, 15.073], [4.171, 10.317, 21.056], [6.266, 3.288, 16.77], [2.811, 2.527, 15.784], [6.094, 6.616, 19.027], [9.143, 6.522, 15.339], [1.403, 2.226, 12.328], [0.813, 9.417, 12.968], [8.346, 0.652, 15.356], [10.309, 4.804, 20.894], [9.088, -0.135, 20.88]]}, "run_times": ["melt and quench of 2 cells with the learned potential PET-MAD, 64 runs (160 atoms): 1,939 to 7,159 s each on 4 vCPUs (AMD EPYC, Intel Xeon).", "r²SCAN relaxation, 127 runs (160 atoms): 325 to 2,593 s each on 16 vCPUs (AMD EPYC, Intel Xeon).", "HSE06 single point, 4 runs (160 atoms): 514 to 801 s each on 16 vCPUs (AMD EPYC, Intel Xeon)."]}